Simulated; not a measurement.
{"formula": "Zn2P2Se6", "space_group": "R-3", "property": "dielectric response", "method": {"name": "r²SCAN perturbation theory for the field, and r²SCAN+rVV10 finite displacements for the vibrations, at 0 K", "program": "dft", "known_error": "In our tests against measurements, in r²SCAN, electronic permittivities of main-group and closed-shell compounds were typically 4% too high (65 crystals), and static ones under 20 were 4% off (85, mostly measured at room temperature)."}, "notes": ["The indices and the reflectance, at normal incidence, hold well below the gap and above the vibrations, and the polarisability is by Clausius and Mossotti's relation. A single permittivity is a mean over directions, and the single index and the reflectance follow from the mean electronic permittivity. The principal indices are listed lowest first, and the birefringence is their spread.", "Tensors have x along a and y in the plane of a and b, and a Born tensor is that of the atom at its site's listed position, with a row for each direction of the field.", "The listed frequencies are harmonic, at Γ and transverse, with each degenerate set given once. Stability away from Γ wasn't calculated.", "The remaining notes are on the crystal's structure and ground state.", "The gap in r²SCAN+rVV10 is typically 20 to 30% too narrow, by our tests."], "structure": {"cell": {"a": 6.277, "c": 20.019}, "sites": [["Zn", "6c", 0, 0, 0.1675], ["P", "6c", 0, 0, 0.4445], ["Se", "18f", 0.0035, 0.3313, 0.917]], "relaxed_in": "r²SCAN+rVV10", "starting_structure": "a calculated one from the Open Quantum Materials Database"}, "values": {"static_permittivity": 15.7, "electronic_permittivity": 7.71, "ionic_permittivity": 7.94, "refractive_index": 2.78, "principal_refractive_indices": [2.282, 2.993, 2.993], "birefringence": 0.711, "reflectance_below_the_gap": 0.221, "electronic_polarisability_Å3_per_formula_unit": 37.6, "static_permittivity_tensor": [[20.5, 0, 0], [0, 20.5, 0], [0, 0, 5.96]], "electronic_permittivity_tensor": [[8.96, 0, 0], [0, 8.96, 0], [0, 0, 5.21]], "born_charges_e": [{"site": "Zn", "mean": 2.6, "tensor": [[3.16, 0.01, 0], [-0.01, 3.16, 0], [0, 0, 1.48]]}, {"site": "P", "mean": 1.92, "tensor": [[2.67, 0.01, 0], [-0.01, 2.67, 0], [0, 0, 0.42]]}, {"site": "Se", "mean": -1.51, "tensor": [[-2.27, -0.04, 0.23], [-0.03, -1.61, 0.03], [0.05, 0.02, -0.63]]}], "infrared_active_frequencies_cm-1": [90, 105, 112, 120, 154, 197, 311, 433], "permittivity_that_each_adds": [6.48, 0.13, 0.13, 0.0, 0.64, 0.09, 0.03, 0.45], "other_optical_frequencies_cm-1": [47, 63, 105, 129, 144, 155, 167, 223, 445, 482], "highest_polar_longitudinal_frequency_cm-1": 450}, "ground_state": {"method": "r²SCAN+rVV10", "program": "dft", "energy_above_hull_meV_per_atom": 0, "magnetic_order": "none"}, "notes_on_the_results": {"notes": ["Of the 7.94 that the ions add to the mean permittivity, 6.48 comes from the vibration at 90 cm⁻¹ (kinetic energy 64% Zn and 34% Se) and 0.64 from that at 154 cm⁻¹ (89% Se). The polar vibrations' mean frequency, weighted by what each adds and taken over inverse squares, is 97 cm⁻¹.", "The lowest optical vibration's kinetic energy is 58% Zn and 42% Se, and the highest one's 96% P.", "The structure's symmetry forbids piezoelectricity.", "The remaining notes are on the crystal's structure and ground state.", "An estimate puts this formula's other structure higher. It rests on a stored DFT result in the DFT code's r²SCAN, shifted by a fit to the scale of the DFT code's r²SCAN+rVV10. Only the shift depends on a structure that a learned potential relaxed."]}, "run_times": {"this_property": ["r²SCAN+rVV10 finite-difference Γ-point phonons with their ground state (10 atoms, 81 k-points): 59 s on 16 vCPUs (AMD EPYC).", "r²SCAN DFPT permittivity and Born charges with their ground state (10 atoms, 81 k-points, further k-points of its own for the field's response): 41 s on 16 vCPUs (AMD EPYC).", "Together these used 27 vCPU-minutes."]}}